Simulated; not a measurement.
{"formula": "Pd2HfAl", "space_group": "Fm-3m", "property": "vacancy", "of": {"defect": "Pd vacancy", "charge": 0}, "method": {"name": "r²SCAN supercell, relaxed in a fixed cell", "program": "dft", "known_error": "In 25 pure metals the vacancy's energy was 0.3 eV from the measured one on average and up to 1.1 eV off; no alloy or metallic compound was checked, and of magnetic compounds only two oxides, whose O vacancies were 0.3 and 0.9 eV too high."}, "notes": ["It is in a supercell of 64 atoms that repeats every 11.1 Å.", "In the compound the chemical potential of Pd is at most its element's, and wherever it is lower, the vacancy costs less by as much.", "The values leave out spin–orbit coupling."], "caution": "Some of these results are doubtful; see the notes after them.", "structure": {"cell": {"a": 6.386}, "sites": [["Pd", "8c", 0.25, 0.25, 0.25], ["Hf", "4a", 0, 0, 0], ["Al", "4b", 0.5, 0.5, 0.5]], "relaxed_in": "r²SCAN", "starting_structure": "a calculated one from the Materials Project"}, "values": {"formation_energy_with_its_atom_put_in_its_element_eV": 1.71, "the_same_with_no_atom_moved_eV": 2.01, "element_as": "fcc Pd (space group Fm-3m, ferromagnetic in r²SCAN, unlike the real metal; the moments lower that metal by about 10 meV per Pd atom)", "change_of_net_moment_muB": 0.0}, "ground_state": {"method": "r²SCAN", "program": "dft", "energy_above_hull_meV_per_atom": 0, "magnetic_order": "none"}, "notes_on_the_results": {"notes": ["Relaxing moves the nearest atoms: 4 Hf by 0.76 Å inwards; 4 Al by 0.18 Å outwards; 6 Pd by 0.23 Å outwards. The distances that shorten by 0.4 Å or more, to under 3.6 Å, are 6 Hf–Hf from 4.52 to 3.28 Å.", "One Pd lies 7.1 Å away, about as far as the supercell reaches, yet its bond to one Pd, which is 4.5 Å from the defect, goes from 3.19 to 3.30 Å. So the distortion may be that of the defect and its copies together, and a lone one's may differ. A learned potential (PET-OMat) gave DFT its first guess, and found no other low minimum by pushing the atoms around this vacancy. From the undistorted crystal, DFT reached the same energy."]}, "run_times": {"this_property": ["The learned potential PET-OMat, relaxations of a supercell with a vacancy (63 atoms, 1 defect position): 32 s on 16 vCPUs (AMD EPYC).", "r²SCAN relaxation in a fixed cell (63 atoms, 3×3×3 k-mesh, 6 steps): 5 s on one H100 GPU.", "r²SCAN relaxation in a fixed cell, 2 runs (3×3×3 k-mesh): 40 s (64 atoms, 4 steps) and 57 s (63 atoms, 5 steps) on 16 vCPUs (AMD EPYC).", "r²SCAN single point, 2 runs (63 atoms, 3×3×3 k-mesh): 25 s and 63 s (spin-polarised) on 16 vCPUs (AMD EPYC).", "r²SCAN single point, 6 runs: from 2 s (4 atoms, 432 k-points) to 4.3 min (63 atoms, 3×3×3 k-mesh, spin-polarised) on 4 vCPUs (Intel Xeon), summing to 15 min.", "Together these used 2.0 vCPU-hours and 5 s of an H100.", "Its runs, timed or not, include those on the perfect crystal, but not any shared ones behind its element's energy."]}}